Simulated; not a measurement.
{"formula": "LiInP2O7", "space_group": "P2_1", "property": "surface energy and band edges", "of": {"face": "(0 1 1)", "terminations": ["LiO, with 2 O at 0.32 Å beneath it as cut", "O, with 2 O at 0.16 Å beneath it as cut"]}, "method": {"name": "r²SCAN on a slab", "program": "dft"}, "notes": ["The cut breaks 5.7 In–O (2.12 to 2.19 Å) and 5.7 Li–O (1.97 to 2.04 Å) bonds per nm², for the two new faces together.", "The slab's two sides differ, so its energy and stress are their means, and any pair of numbers is in the order of the terminations.", "The slab is bare and stoichiometric. A learned potential (PET-OMat) chose its cut.", "The remaining notes are on the crystal's structure and ground state.", "The gap in r²SCAN is typically 20 to 30% too narrow, by our tests."], "caution": "Some of these results are doubtful; see the notes after them.", "values": {"mean_surface_energy_J_per_m2": null, "ionisation_energy_eV": null, "electron_affinity_eV": null}, "structure": {"cell": {"a": 4.915, "b": 8.461, "c": 7.098, "beta": 109.65}, "sites": [["Li", "2a", 0.1883, 0, 0.1676], ["In", "2a", 0.2165, 0.3579, 0.2326], ["P", "2a", 0.2012, 0.0706, 0.5776], ["P", "2a", 0.4039, 0.6771, 0.0314], ["O", "2a", 0.0682, 0.5444, 0.3697], ["O", "2a", 0.1377, 0.1524, 0.3766], ["O", "2a", 0.2101, 0.8226, 0.9934], ["O", "2a", 0.2336, 0.5234, 0.0047], ["O", "2a", 0.3658, 0.9183, 0.5802], ["O", "2a", 0.3915, 0.1751, 0.0885], ["O", "2a", 0.4051, 0.1939, 0.7365]], "relaxed_in": "r²SCAN", "starting_structure": "a calculated one from the Materials Project", "slab": {"atoms": 66, "thickness_A": 15.7, "surface_cell": {"a": 4.91, "b": 11.04, "gamma": 102.5}}}, "ground_state": {"method": "r²SCAN", "program": "dft", "energy_above_hull_meV_per_atom": 0, "magnetic_order": "none"}, "notes_on_the_results": {"notes": ["As cut, the slab has an electric field inside, from a polar cut or from charge that passes between its sides, and it wasn't relaxed. Another termination of this face needn't have one. Such a field tilts a slab's levels, and makes its energy depend on its thickness. So its figures are unreliable, and none is given as a value."], "on_the_method": {"known_error": "None applies, since it gives no value."}}, "run_times": {"this_property": ["The learned potential PET-OMat, first guess at the structure, which DFT may not use (22 atoms): 10 s on 4 vCPUs (AMD EPYC).", "The learned potential PET-OMat, screening and relaxations of candidate slabs, 4 runs (at most 128 atoms): from 2.9 min (1 face) to 12 min (12 faces) on 16 vCPUs, summing to 22 min.", "r²SCAN relaxation in a fixed cell, 7 runs (cell with vacuum): from 31 s (44 atoms, 8 k-points, 8 steps) to 5.8 min (132 atoms, 24 k-points, 6 steps) on 16 vCPUs (AMD EPYC), summing to 17 min.", "r²SCAN single point, 16 runs: from 11 s (44 atoms, 3×3×3 k-mesh) to 9.1 min (132 atoms, 48 k-points, cell with vacuum) on 16 vCPUs (AMD EPYC), summing to 29 min.", "r²SCAN single point, 4 runs: from 15 s (22 atoms, 54 k-points) to 30 s (44 atoms, 6 k-points, cell with vacuum) on 4 vCPUs (AMD EPYC), summing to 89 s.", "r²SCAN single point with band energies, 3 runs (cell with vacuum): from 35 s (66 atoms, 15 k-points, bands at 22 k-points) to 13 min (132 atoms, 48 k-points, bands at 17 k-points) on 16 vCPUs (AMD EPYC), summing to 15 min.", "r²SCAN single point with band energies, 2 runs (22 atoms, bands at 1 k-point): 13 s (24 k-points) and 13 s (36 k-points) on 4 vCPUs (AMD EPYC).", "HSE06 single point with band energies (22 atoms, 24 k-points, bands at 1 k-point): 22 s on 16 vCPUs (AMD EPYC).", "HSE06 single point, 3 runs (cell with vacuum): from 33 s (44 atoms, 6 k-points) to 3.8 min (88 atoms, 9 k-points) on 16 vCPUs (AMD EPYC), summing to 5.3 min.", "Together these used 24 vCPU-hours.", "These runs were for 4 cuts of its faces together."]}}